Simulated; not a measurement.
{"fragment": "OH", "formula": "HO", "face": "CsCl-type RuSi(110)", "about": "Part of a network of reactions for the thermal atomic layer deposition of RuSi on itself. The slab was cut from the crystal at rev-vdW-DF2's lattice (a = 2.931 Å), and is 6.3 Å thick, with its lowest 50% of atoms held and Ru and Si outermost. In rev-vdW-DF2 it had the lowest surface energy of 8 endings of 5 low-index faces that aren't polar, each in its smallest cell, at chemical potentials midway between those of the film's equilibria with its two neighbouring solids. In rev-vdW-DF2's tests of this slab with Cl, CO and an adatom, a finer k-mesh than the energies' moved an energy of adsorption by up to 0.03 eV (1.5%), a wider cell (where the site was the same) by 0.02 eV (1.1%), and more held layers by 0.04 eV (2.2%), where the percentages are of those energies' mean size. The film is taken to be this form of the crystal, though it may grow in another, or be amorphous.", "method": "Plane-wave PAW DFT. rev-vdW-DF2 made the structures and vibrations, from starts that learned potentials proposed, and r²SCAN+rVV10, optB88-vdW and RPBE are single points on those structures. optB88-vdW is close kin to rev-vdW-DF2, so their agreement shows little, and RPBE has no dispersion, so it binds large fragments too weakly. A star marks what is adsorbed. Each fragment is alone in its cell on a clean face, where a film that grows is crowded and rough. Energies are electronic, with no zero-point energy unless they say so. The slab is Ru32Si32, with its lowest 32 atoms held, in a cell of 0.97 nm² by 22.5 Å, with a dipole correction. Its k-mesh is 2×2 shifted for structures and 3×3 for energies, which are extrapolated from a Gaussian smearing of 0.2 eV. Each energy had a search for lower electronic states. rev-vdW-DF2's also tested for a magnet, and the other methods have spin only where it found one. Free molecules and solids were relaxed in rev-vdW-DF2 too, in cells and meshes of their own, and each method has one cutoff for them and the slab. Atoms count as bonded within 1.22 times the sum of their covalent radii plus 0.1 Å, and hollows of different stacking aren't told apart. Wavenumbers are with the slab held still, so by the reduced mass the stretch of a bond to one of its atoms is too low, by up to about half where that atom is much the lighter.", "search": "The learned potential PET-MAD relaxed 32 starts, which were made by docking it at random sites. It then tried 16 changes to the lowest. Another learned potential relaxed 48 more starts. DFT relaxed 5 of the proposed structures.", "known_errors": ["Against 9 binding energies of H, O and small molecules on Ru, Rh and Ir, derived from measurements, the mean absolute error was 0.33 eV (29% of the mean size) in rev-vdW-DF2, 0.49 (43%) in r²SCAN+rVV10, 0.33 (29%) in optB88-vdW and 0.29 (25%) in RPBE. In rev-vdW-DF2, all of them were too strong. RPBE's error is mostly that of NH₃ and two alkanes, which it binds too weakly or not at all. In rev-vdW-DF2, 7 differences between them of over 0.2 eV (0.61 on average) were 25% off, and 100% had the right sign. So rev-vdW-DF2 missed our pass mark (0.2 eV and 25%, with differences under 50% off and 85% right in sign). Trends between faces are barely tested. No measured case had a halogen, a precursor or a large ligand, or was on Mo or a compound.", "A random 75 early fragments were searched again, about three times as hard and from another seed. In rev-vdW-DF2 that found a state over 0.1 eV lower (3% of a mean formation energy) in 6 of them, by at most 0.8 eV. The larger ones among them had had about 50 to 65 starts on PET-MAD, where later ones have 112."], "formation_energy_eV": {"reaction": "H2O(g) → OH* + 0.5 H2(g)", "rev-vdW-DF2": -0.4, "r²SCAN+rVV10": -0.41, "optB88-vdW": -0.59, "RPBE": -0.14, "range": "0.45 eV, 117% of their mean size (0.19 eV without RPBE)", "signs": "agree"}, "in_rev-vdW-DF2": {"bonded": "O to 1 Si", "bonds_to_the_slab_Å": {"O1–Si(s)": [1.68]}, "own_bonds_Å": {"O1–H2": 0.97}, "bader_charge_e": -0.81, "bader_charges_e": {"O1": -1.37, "H2": 0.56}, "work_function_eV": {"clean": 5.14, "with_it": 5.1}, "largest_move_of_a_slab_atom_Å": 0.66, "poses_and_their_eV_above_it_on_the_structures_mesh": [["O to 1 Si", 0.0], ["O to 1 Si", 0.26]], "structure_Å": "O1 0.00 0.00 2.34; H2 -0.70 0.49 2.80; Si(s) -0.05 0.04 0.66"}, "run_times": ["a search for a fragment's poses with the learned potential PET-MAD (66 atoms): 79 s on 16 vCPUs (AMD EPYC).", "relaxations with a learned potential, and not DFT (66 atoms): 4 s on one shared H100.", "rev-vdW-DF2 relaxation of a slab, 6 runs (64 to 66 atoms): 22 to 132 s each on 16 vCPUs (AMD EPYC, Intel Xeon).", "rev-vdW-DF2 single point on a slab, with a search for lower electronic states, 3 runs (64 to 66 atoms): 13 to 179 s each on 16 vCPUs (AMD EPYC).", "r²SCAN+rVV10 single point on a slab, with a search for lower electronic states, 2 runs (64 to 66 atoms): 57 to 115 s each on 16 vCPUs (AMD EPYC, Intel Xeon).", "optB88-vdW single point on a slab, with a search for lower electronic states, 2 runs (64 to 66 atoms): 25 to 32 s each on 16 vCPUs (AMD EPYC).", "RPBE single point on a slab, with a search for lower electronic states, 2 runs (64 to 66 atoms): 15 to 29 s each on 16 vCPUs (AMD EPYC).", "rev-vdW-DF2 force constants of an adsorbate by finite differences in the DFT code (66 atoms): 186 s on 16 vCPUs (AMD EPYC)."]}